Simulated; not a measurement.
{"formula": "Na3PS4", "space_group": "P-42_1c", "property": "the phonon spectrum, its stability, and the vibrational entropy and zero-point energy", "method": {"name": "harmonic phonons, starting from the crystal as relaxed in r²SCAN", "program": "dft", "settings": {"functional": "PBEsol"}, "run_in": "PBEsol", "as_run": ["The crystal was first relaxed again in that method, from 21.32 to 20.88 Å³ per atom.", "The LO–TO splitting is from Born charges and ε∞ found by perturbation theory with PBEsol."], "by_quantity": ["standard entropy: PBEsol, harmonic, at 298 K, on the crystal relaxed again in that", "heat capacity: PBEsol, harmonic, at constant volume, at 298 K, on the crystal relaxed again in that", "highest phonon at Γ without LO–TO splitting: PBEsol, harmonic, on the crystal relaxed again in that"], "in_general": "Force constants come from frozen waves, after relaxing the crystal again if the functional is another, and the LO–TO splitting from Born charges. Anharmonicity is left out, so a structure that heat keeps stable can have imaginary modes. Soft modes depend strongly on the cell, and therefore on the functional. Nine in ten simple crystals' entropies lie within 6% of measured ones (76 tests; CRC Handbook; Robie and Hemingway, 1995). The DFT code gives the forces and Born charges. Our own scripts find the force constants and frequencies at the calculated wavevectors. phonopy interpolates between them, and the scripts sum over its modes."}, "notes": ["Harmonic phonons with PBEsol, by frozen waves at 6 distinct wavevectors, interpolated by phonopy from a superlattice that is at least 13 Å across. The crystal was first relaxed again in that method, from 21.32 to 20.88 Å³ per atom. The LO–TO splitting is from Born charges and ε∞ found by perturbation theory with PBEsol.", "Dispersion: every mode's frequency in cm⁻¹ along three lines from Γ, in the reciprocal axes of the conventional cell, up to the wave that doubles the primitive cell. A point with * is interpolated. At ζ = 0 the modes have the field of a long wave along that line."], "structure": {"cell": {"a": 6.925, "c": 7.114}, "sites": [["Na", "2a", 0, 0, 0], ["Na", "4d", 0, 0.5, 0.0844], ["P", "2b", 0, 0, 0.5], ["S", "8e", 0.151, 0.1914, 0.3349]], "relaxed_in": "r²SCAN", "starting_structure": "a measured one from the Crystallography Open Database"}, "values": {"has_no_imaginary_phonon_by_PBEsol": true, "lowest_optical_phonon_at_Γ_(negative_if_imaginary)_by_PBEsol_in_cm⁻¹": 27, "highest_phonon_at_Γ_without_the_LO_shift_by_PBEsol_in_cm⁻¹": 551, "lowest_phonon_among_the_waves_that_double_the_cell_(negative_if_imaginary)_by_PBEsol_in_cm⁻¹": 27, "most_imaginary_phonon_(negative_or_0_if_there_is_none)_by_PBEsol_in_cm⁻¹": 0, "top_of_the_phonon_spectrum_by_PBEsol_in_cm⁻¹": 551, "mean_phonon_frequency_by_PBEsol_in_cm⁻¹": 212, "ratio_of_the_lowest_phonon_gap's_upper_edge_to_its_lower_(1_if_there_is_no_gap)_by_PBEsol": 1.08, "zero-point_energy_by_PBEsol_in_meV_per_atom": 39.4, "vibrational_entropy_at_298_K_by_PBEsol_in_J/(K·mol_of_atoms)": 31.5, "harmonic_heat_capacity_at_298_K_by_PBEsol_in_J/(K·mol_of_atoms)": 22.3}, "notes_on_the_results": {"notes": ["Structure in PBEsol: {\"group\": \"P-42_1c\", \"cell\": {\"a\": 6.894, \"c\": 7.03}, \"sites\": [[\"Na\", \"2a\", 0, 0, 0], [\"Na\", \"4d\", 0, 0.5, 0.074], [\"P\", \"2b\", 0, 0, 0.5], [\"S\", \"8e\", 0.1541, 0.1907, 0.3321]]} Neighbours: Na1 has 8 S (4 at 2.88 and 4 at 3.41 Å) [NaS₈ triangular dodecahedron]. Na2 has 6 S (2 at 2.80, 2 at 2.93 and 2 at 2.99 Å). P has 4 S at 2.06 Å. S has 1 P at 2.06 Å and 5 Na (4 at 2.80 to 2.99 and 1 at 3.41 Å). The shortest Na–Na distance is 3.49 Å and Na–P 3.49 Å.", "Stability: no mode is imaginary at the wavevectors that were calculated, and the interpolation finds none between them, though it can miss a weak instability to a uniform strain.", "At Γ the optical modes are at 27 (×2), 68, 77 (×2), 92, 92, 93 (×2), 111 (×2), 117, 133 (×2), 144, 155 (×2), 155, 159 (×2), 172, 174, 180, 194 (×2), 199 (×2), 202, 206, 215, 219, 259, 261, 270 (×2), 272 (×2), 398, 400, 518, 519 (×2), 550 and 551 (×2) cm⁻¹. That is without the field of a longitudinal wave, which raises no mode above the highest. No mode elsewhere is higher.", "On the zone's boundary, where a wave doubles the cell, the lowest mode at each point is 27 cm⁻¹ at Z, 34 cm⁻¹ at X, 39 cm⁻¹ at M, 47 cm⁻¹ at R and 65 cm⁻¹ at A. The softest has 64% of its kinetic energy on Na and 33% on S, and moves the atoms mostly perpendicular to c. Na moves furthest.", "Branches, with each element's share of their kinetic energy: 34 from 0 to 239 cm⁻¹ (52% Na, 43% S); 6 from 257 to 285 cm⁻¹ (85% S, 10% P); 2 from 398 to 400 cm⁻¹ (100% S); 6 from 518 to 551 cm⁻¹ (64% P, 36% S). The widest gap between them spans 118 cm⁻¹. The lowest gap runs from 239 to 257 cm⁻¹, and the frequency of its upper edge is 1.08 times that of its lower edge.", "The mean frequency is 212 cm⁻¹. By element it is 138 for Na, 398 for P and 221 for S. At 298 K the root-mean-square displacement along one axis, averaged over all directions, is 0.203 Å for Na, 0.121 Å for P and 0.147 Å for S.", "The zero-point energy is 39.4 meV per atom, and the vibrational free energy, with it, is −11 meV per atom at 298 K, −138 at 600 K and −365 at 1000 K. At 298 K the entropy is 31.5 and the heat capacity at constant volume 22.3 J/(K·mol of atoms), which is 89% of 3R. These leave out anharmonicity and thermal expansion.", "Along (ζ, 0, 0), ζ = 0: 0 (×3), 27, 28, 68, 77, 82, 92, 92, 93, 106, 111, 111, 117, 133, 139, 144, 155, 155, 156, 159 (×2), 172, 174, 180, 194, 199, 199, 202, 206, 208, 215, 219, 259, 261, 270, 272, 272, 285, 398, 400, 518, 519, 550, 550, 551, 551; ζ = 1/4*: 22, 24, 31, 52, 54, 62, 78, 86, 86, 89, 98, 106, 112, 113, 122, 133, 136, 136, 148, 154, 158, 158, 165, 172, 175, 180, 185, 186, 195, 198, 205, 208, 226, 234, 259, 261, 269, 271, 273, 281, 398, 399, 521, 523, 544, 545, 551, 551; ζ = 1/2: 34 (×2), 47 (×2), 77 (×2), 81 (×2), 87 (×2), 102 (×2), 118 (×2), 125 (×2), 134 (×2), 146 (×2), 157 (×2), 165 (×2), 175 (×2), 181 (×2), 197 (×2), 206 (×2), 238 (×2), 260 (×2), 268 (×2), 275 (×2), 399 (×2), 532 (×2), 533 (×2), 551 (×2).", "Along (ζ, ζ, 0), ζ = 0: as above; ζ = 1/4*: 22, 43, 44, 57, 64, 68, 75, 83, 86, 95, 96, 106, 115, 119, 120, 130, 130, 141, 145, 152, 156, 160, 165, 170, 173, 173, 181, 181, 189, 193, 214, 220, 230, 231, 260, 260, 268, 272, 273, 275, 398, 399, 524, 525, 540, 542, 549, 550; ζ = 1/2: 39 (×2), 69 (×2), 80 (×2), 86 (×2), 87 (×2), 94 (×2), 128 (×2), 129 (×2), 135 (×2), 145 (×2), 149 (×2), 161 (×2), 165 (×2), 180 (×2), 185 (×2), 225 (×2), 239 (×2), 261 (×2), 262 (×2), 273 (×2), 398 (×2), 528 (×2), 534 (×2), 547 (×2).", "Along (0, 0, ζ), ζ = 0: 0 (×3), 27 (×2), 68, 77 (×2), 92, 93 (×2), 108, 111 (×2), 117, 133 (×2), 144, 155 (×2), 155, 159 (×2), 172, 180, 194 (×2), 197, 199 (×2), 202, 206, 216, 219, 261, 270 (×2), 272 (×2), 273, 398, 400, 519 (×2), 549, 550, 551 (×2); ζ = 1/4*: 13 (×2), 37 (×2), 48, 68 (×2), 84, 93, 93 (×2), 113 (×2), 115, 118, 131 (×2), 148, 148, 154 (×2), 161 (×2), 164, 170, 177, 195 (×2), 199 (×2), 211, 214, 219, 221, 262, 269 (×2), 270, 272 (×2), 398, 399, 522 (×2), 545 (×2), 549, 550; ζ = 1/2: 27 (×2), 35 (×2), 72 (×2), 82 (×2), 82 (×2), 111 (×2), 120 (×2), 128 (×2), 132 (×2), 153 (×2), 154 (×2), 162 (×2), 163 (×2), 195 (×2), 198 (×2), 216 (×2), 223 (×2), 264 (×2), 268 (×2), 272 (×2), 399 (×2), 530 (×2), 536 (×2), 550 (×2)."]}, "run_times": {"this_calculation": ["PBEsol single point, 3 runs (16 atoms): from 9 s (36 k-points) to 19 s (128 k-points) on 4 vCPUs (Intel Xeon), summing to 42 s.", "PBEsol single point, 57 runs: from 9 s (16 atoms, 128 k-points) to 73 s (32 atoms, 64 k-points) on 16 vCPUs (Intel Xeon), summing to 22 min.", "PBEsol relaxation (16 atoms, 36 k-points, 5 steps): 17 s on 4 vCPUs (Intel Xeon).", "PBEsol single point with band energies, 2 runs (16 atoms, 36 k-points): 9 s (bands at 3 k-points) and 22 s (bands at 42 k-points) on 4 vCPUs (Intel Xeon).", "PBEsol DFPT permittivity and Born charges with their ground state (16 atoms, 48 k-points, further k-points of its own for the field's response): 13 s on 16 vCPUs (Intel Xeon).", "phonopy, phonon spectrum and thermal properties from given force constants (16 atoms): 2 s on 4 vCPUs (AMD EPYC).", "phonopy, phonon dispersion from given force constants (16 atoms): 1 s on 4 vCPUs (AMD EPYC).", "Together these used 5.9 vCPU-hours."]}}